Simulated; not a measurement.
{"formula": "Rb2BaHgF8", "space_group": "P2/m", "property": "effective masses", "method": {"name": "r²SCAN without spin–orbit coupling or phonons, as the bare bands' conductivity masses, averaged over each edge's carriers at 300 K", "program": "The DFT code and BoltzTraP2 26.3.1"}, "notes": ["A carrier's mass is the harmonic mean over directions.", "The distance to the next band is the least at one k-point, among the states within 0.1 eV of the edge.", "A density-of-states mass is that of one band with both spins which would hold as many carriers.", "The moments are held in their order, which a real crystal may have lost at 300 K. Another order, even of nearly the same energy, can halve or double a heavy mass.", "Values are capped at 50 mₑ. A heavier mass is only rough, and the interpolation's noise can make it far too light.", "Coordinates of k are in the reciprocal axes of the conventional cell.", "The remaining notes are on the crystal's structure and ground state.", "r²SCAN can choose the wrong magnetic order, or give one to a crystal that really has none."], "caution": "Some of these results are doubtful; see the notes after them.", "values": {"electron_mass_mₑ": 22, "electron_masses_by_direction_mₑ": {"at 6° from [10−1]": 11, "along b": 30, "at 26° from the normal to the bc plane": "over 50"}, "electron_density_of_states_mass_mₑ": 13, "effective_density_of_conduction_states_at_300_K_per_cm3": 1.2e+21, "conduction_bottom_at": "zone-boundary point k = (0, 0, 0.5)", "distance_to_the_next_conduction_band_of_its_spin_eV": 0.33, "distance_to_the_conduction_bottom_of_the_other_spin_eV": 4.65, "hole_mass_mₑ": 11, "hole_masses_by_direction_mₑ": {"along [10−1]": 5.9, "at 24° from [101]": 12, "along b": "over 50"}, "hole_density_of_states_mass_mₑ": 16, "effective_density_of_valence_states_at_300_K_per_cm3": 1.6e+21, "valence_top_at": "zone-boundary point k = (0, 0, 0.5)", "distance_to_the_next_valence_band_of_its_spin_eV": 0.0, "distance_to_the_valence_top_of_the_other_spin_eV": 0.02}, "structure": {"cell": {"a": 4.333, "b": 8.227, "c": 6.439, "beta": 96.29}, "sites": [["Rb", "2i", 0, 0.2588, 0], ["Ba", "1g", 0.5, 0, 0.5], ["Hg", "1h", 0.5, 0.5, 0.5], ["F", "2m", 0.0303, 0, 0.7342], ["F", "2n", 0.0845, 0.5, 0.3083], ["F", "4o", 0.4339, 0.2999, 0.6988]], "relaxed_in": "r²SCAN", "starting_structure": "a calculated one from the Alexandria database"}, "ground_state": {"method": "r²SCAN", "program": "dft", "energy_above_hull_meV_per_atom": 81, "magnetic_order": "ferromagnetic", "kind_of_order_is_decided_in_this_method": false}, "notes_on_the_results": {"notes": ["Electrons, whose edge lies at the zone-boundary point k = (0, 0, 0.5): 10.7 mₑ at 6° from [10−1], 30.0 along b and 100 at 26° from the normal to the bc plane, with a harmonic mean of 21.9. Their density-of-states mass, that of one band with both spins which would hold as many carriers as all their valleys do, is 13.1 mₑ. At the edge's own wavevector, the next band of its spin lies 0.44 eV higher. Among the states within 0.1 eV of the edge, that vertical distance falls to about 0.33 eV. The other spin's edge lies about 4.65 eV higher.", "Holes, whose edge lies at the zone-boundary point k = (0, 0, 0.5): 5.88 mₑ along [10−1], 11.5 at 24° from [101] and 180 along b, with a harmonic mean of 11.4. Their density-of-states mass, that of one band with both spins which would hold as many carriers as all their valleys do, is 15.8 mₑ. At the edge's own wavevector, the next band of its spin lies 0.17 eV lower. Among the states within 0.1 eV of the edge, that vertical distance falls to zero. The other spin's edge lies about 0.02 eV lower.", "The gap of these bands, 0.64 eV, is well under HSE06's, 1.74, so their edges may be other states than the real ones, or have other shapes.", "The remaining notes are on the crystal's structure and ground state.", "The magnetic order is undecided, since the lowest states are too close to rank with confidence.", "At its size, the gap in r²SCAN is typically 20 to 40% too narrow, by our tests, and can be under half the real one."], "on_the_method": {"known_error": "We have no test on magnets or on bands as narrow as its electrons' and holes', whose masses depend strongly on the functional, and whose real carriers often hop as small polarons."}}, "run_times": {"this_property": ["r²SCAN single point with band energies, 6 runs (12 atoms, 180 k-points, spin-polarised): from 19 s (bands at 1 k-point) to 70 s (bands at 320 k-points) on 16 vCPUs (Intel Xeon), summing to 4.6 min.", "BoltzTraP2, band interpolation and Boltzmann transport (12 atoms, 13 bands, 567 irreducible k-points): 13 s on 4 vCPUs (AMD EPYC).", "Together these used 75 vCPU-minutes."]}}